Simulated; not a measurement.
{"formula": "MgZrN2", "space_group": "I4_1/amd", "property": "point defect", "of": {"defect": "Zr vacancy"}, "method": {"name": "HSE06 supercell at one k-point, with the atoms held where r²SCAN left them after a search in PBEsol, and corrected for its size", "program": "VASP 6.6.1, with our DFT code for the band gap and the permittivities, and pydefect 0.10.1 for the correction", "known_error": "This sort of defect wasn't checked systematically, but donors' levels deeper than 0.1 eV were 0.3 eV from measured ones on average, and anion vacancies' 0.5 eV."}, "notes": ["Charges from +2 to −4 were calculated, in a supercell of 80 atoms whose images lie 10.0 Å apart. There, at one mean-value k-point, away from Γ, VASP relaxed 35 defect structures with PBEsol, and then, with r²SCAN, the best at each charge that the defect held. A relaxation stops, often at its first step in the second functional, once it is predicted to gain under 4 meV more in the first or 8 meV in the second, and that gain is counted. One that runs out of steps may have up to 50 meV left. The size correction (after Kumagai and Oba) uses a static permittivity of 42 to 56 by axis.", "At a charge of −2 or above, the vacancy's holes can bond the anions around it in many ways. So further starting structures brought those anions together, or moved one towards the empty site. The most promising new structures, if any, were also relaxed in r²SCAN, and count where it finds them clearly lower. A still lower one isn't ruled out.", "Only the nearest neighbours are listed, so longer bonds may be left out."], "caution": "Some of these results are doubtful; see the notes after them.", "structure": {"origin_choice": 2, "cell": {"a": 4.457, "c": 9.209}, "sites": [["Mg", "4a", 0, 0.75, 0.125], ["Zr", "4b", 0, 0.25, 0.375], ["N", "8e", 0, 0.25, 0.1347]], "relaxed_in": "r²SCAN", "starting_structure": "a calculated one from the Materials Project"}, "values": {"host_band_gap_eV": 1.6, "stable_charges": null, "transition_levels": [{"charges": "+2/-4", "above_valence_band_eV": null, "below_conduction_band_eV": null}]}, "ground_state": {"method": "r²SCAN", "program": "our DFT code", "energy_above_hull_meV_per_atom": 0, "magnetic_order": "none"}, "notes_on_the_results": {"notes": ["VASP then ran HSE06 on seven of the defect's structures and on the perfect cell, with the atoms held. Those are the states that were stable in r²SCAN or might become so, and the hybrid hasn't tested any other charge. The valence-band top is the perfect cell's highest level, moved by r²SCAN's step from its k-point to the true top, and the gap of 1.6 eV is HSE06's by our DFT code.", "As the Fermi level rises through the gap, the defect's charge seems to go from +2 to −4. (+2/−4) isn't settled: at a charge of −2, a further hole may well be held like the one before it, but this method can't show by how much. The charge of +2 may not be stable at all, since the state at a charge of −3 may lie lower.", "Counting from the valence-band top, the study from r²SCAN's energies, in the same gap, has (+2/−4) unsettled at 0.86 eV. Not all of that study's levels are settled.", "At a charge of −4, its 6 nearest N (at first 2.22 Å away) move about 0.15 Å outwards. At a charge of +2, one N atom nearby moves 2.0 Å, and then has 2 N at 1.34 Å.", "At a charge of +2, HSE06 leaves a force of 1.1 eV/Å, net of any in the perfect cell, on an atom, so that state might gain up to some tenths of an eV by relaxing.", "These further numbers aren't settled. By HSE06's own states, at +2, +1, 0, −1, −2 and −4, (+2/−4) lies 0.71 eV below the conduction-band bottom.", "The study in r²SCAN has these doubts, which the hybrid hasn't tested. With the Fermi level at the conduction-band bottom, Mg on Zr's site and a distant vacancy of Mg together cost 1.1 eV less, so there this vacancy may turn into such a pair.", "The remaining notes are on the crystal's structure and ground state.", "At its size, the gap in r²SCAN is typically 20 to 40% too narrow, by our tests, and can be under half the real one."]}, "run_times": {"this_property": ["Our DFT code, r²SCAN single point (8 atoms, 5×5×5 k-mesh): 2 s on 4 vCPUs (AMD EPYC 9R45).", "Our DFT code, HSE06 single point (8 atoms, 147 k-points): 9.7 min on 16 vCPUs (Intel Xeon).", "Our DFT code, r²SCAN single point with band energies (8 atoms, 245 k-points, bands at 4 k-points): 4 s on 4 vCPUs (Intel Xeon 6975P-C).", "Our DFT code, r²SCAN DFPT Γ-point phonons, permittivity and Born charges with their ground state (8 atoms, 245 k-points, 980-point k-mesh for the density and further k-points of its own for the field's response): 32 s on 16 vCPUs (Intel Xeon).", "pydefect, finite-size charge corrections, 42 runs: 2 to 4 s each on 4 vCPUs, summing to 1.9 min.", "Its runs, timed or not, include those on the perfect crystal, and the semilocal search for the defect's structures."]}}